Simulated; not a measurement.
{"step": "Co(iPr-amd)2* + H* → Co(iPr-amd)* + HiPr-amd*", "covered_by": "H*, 16 in the cell, or 10.2 a nm²", "abbreviations": {"HiPr-amd": "N,N'-diisopropylacetamidine, C8H18N2", "iPr-amd": "N,N'-diisopropylacetamidinate, C8H17N2"}, "face": "CoSi(100)", "about": "Part of a network of reactions for the thermal atomic layer deposition of CoSi on itself. The slab was cut from the crystal at rev-vdW-DF2's lattice (a = 4.419 Å), and is 7.5 Å thick, with its lowest 50% of atoms held and Co and Si outermost. In rev-vdW-DF2 it had the lowest surface energy, by only 1 to 3%, of 29 endings of 6 low-index faces that aren't polar, each in its smallest cell, at chemical potentials midway between those of the film's equilibria with its two neighbouring solids. In rev-vdW-DF2's tests of this slab with Cl, CO and an adatom, a finer k-mesh than the energies' moved an energy of adsorption by up to 0.008 eV (0.5%), a wider cell (where the site was the same) by 0.005 eV (0.3%), and more held layers by 0.01 eV (0.7%), where the percentages are of those energies' mean size. The clean slab has no moment in rev-vdW-DF2, but r²SCAN+rVV10 has a magnetic state that is 20 meV an atom lower, which isn't used.", "method": "Plane-wave PAW DFT in our DFT code. rev-vdW-DF2 made the structures and vibrations, from starts that learned potentials proposed, and r²SCAN+rVV10, optB88-vdW and RPBE are single points on those structures. optB88-vdW is close kin to rev-vdW-DF2, so their agreement shows little. RPBE has no dispersion, so it binds large fragments too weakly, to the slab and to each other. A star marks what is adsorbed. Energies are electronic, with no zero-point energy unless they say so. PET-MAD ran with D3 dispersion. The slab is Co64Si64, with its lowest 64 atoms held, in a cell of 1.56 nm² by 27.5 Å, with a dipole correction. Its k-mesh is 2×2 shifted for structures and 2×2 shifted for energies, which are extrapolated from a Gaussian smearing of 0.2 eV. Each energy had a search for lower electronic states. rev-vdW-DF2's also tested for a magnet, and the other methods have spin only where it found one. In a bond or a structure the slab's atoms are marked (s) and the layer's (l), and z is from the slab's highest atom under the layer alone. Atoms count as bonded within 1.22 times the sum of their covalent radii plus 0.1 Å, and hollows of different stacking aren't told apart. Wavenumbers are with the slab held still, so by the reduced mass the stretch of a bond to one of its atoms is too low, by up to about half where that atom is much the lighter. The layer is held still too, so the stretch of a heavy atom's bond to one of its light atoms can be several times too low. The layer's copies are spectators, and whatever the equation names is added to them. Every structure has that same count, which stay whole on the slab but are arranged anew, and its energy is taken against the layer alone, as its own search arranged it, which needn't be the lowest way. What is added can squeeze the spectators into the rest of a small cell, which can cost more than on a wide face at this coverage. Only a metal atom that is added, bare or in a complex, may bond to spectators, and not if one of its ligands is their like. Any other bond to one counts as another species, and so as another step. Whether such a layer would form, or last at a process's temperature, isn't tested here. Each reactant and product is at its lowest found, in a cell of its own with the whole layer. But Co(iPr-amd)2* was sought by landing the free molecule, so a lower form may lie behind a barrier. A path may pass through such a form, and the values still count from the given one.", "the_layer_alone_in_rev-vdW-DF2": {"copies_by_their_bonds": {"H to 1 Co": 8, "H to 1 Co and 1 Si": 8}}, "search": "The learned potential PET-MAD began 32 scans, tried tops in 160 further arrangements of the spectators, and refined the lowest. A further search put DFT's top on the clean face among the spectators. Another search began from a low pose of Co(iPr-amd)2* that DFT had relaxed. DFT tried only the lowest few paths, and a lower one may exist. Moves between sites, of the spectators too, are taken to be faster than the step.", "known_errors": ["Against 15 barriers of small molecules on Ru, Rh, Ir and NiAl, derived from measurements (three are those of functionals that match molecular beams, one of them RPBE), the mean absolute error was 0.41 eV (46% of the mean size) in rev-vdW-DF2, 0.50 (55%) in r²SCAN+rVV10, 0.35 (39%) in optB88-vdW and 0.16 (18%) in RPBE. On average rev-vdW-DF2 put the 7 from the gas 0.56 eV (77%) too low, the 5 splittings on the surface 0.29 eV (31%) too low and the 3 recombinations 0.28 eV (22%) too high. In rev-vdW-DF2, 29 differences between them of over 0.2 eV (0.87 on average) were 58% off, and 86% had the right sign. So rev-vdW-DF2 missed our pass mark (0.2 eV and 25%, with differences under 50% off and 85% right in sign). RPBE met it. Trends between faces are barely tested. No measured case had a halogen, a precursor or a large ligand, or was on Mo or a silicide.", "In all 26 whole reactions that were checked against tabulated enthalpies (of metal halides, carbonyls and RuO₄), all four methods put the way from the gaseous precursor to the film too far uphill, by a mean 1.6 to 1.9 eV a molecule (47% to 57% of the mean size). Their spread doesn't show this error, and how it's shared among the steps is unknown.", "That check is of clean faces. Among spectators only two values were checked, water's binding among O on Ru and CO's barrier to burning among O on Rh (with 0.44 of a layer, against the measured 0.5), and the mean absolute error was 0.18 eV (20% of the mean size) in rev-vdW-DF2, 0.33 (37%) in r²SCAN+rVV10, 0.18 (21%) in optB88-vdW and 0.27 (30%) in RPBE. These are too few for a pass.", "A lower arrangement may exist. A fragment that is no step's reactant has seldom had such a start.", "Of 161 random states and tops on covered faces, a search twice as long from another seed found one lower by over 0.1 eV for 29 (18%), by 1.12 eV at most, and only a higher one for 25. It found one for 1 of the 2 that had none.", "In 14 random cases with no spin in the narrower cells, VASP's r²SCAN+rVV10 gave the saddles' heights over their two ends within 0.008 eV of this program's on average (1.0% of their mean size), and 0.04 eV at worst."], "outcome": "The top is a saddle that was converged on DFT's forces, with a negative curvature along its mode. DFT relaxations from its two sides gave the structures before and after it. Those could stop at 0.05 eV/Å, so either may be a shelf and no true minimum.", "top_above_the_reactants_eV": {"covered": {"rev-vdW-DF2": 1.12, "r²SCAN+rVV10": 1.19, "optB88-vdW": 1.14, "RPBE": 0.82, "range": "0.37 eV, 35% of their mean size (0.07 eV without RPBE)"}, "clean": {"rev-vdW-DF2": 1.17, "r²SCAN+rVV10": 1.33, "optB88-vdW": 1.16, "RPBE": 1.06}}, "rise_of_the_top_from_the_clean_face_eV": {"rev-vdW-DF2": 2.15, "r²SCAN+rVV10": 2.25, "optB88-vdW": 2.26, "RPBE": 2.47, "range": "0.32 eV, 14% of their mean size (0.11 eV without RPBE)", "signs": "agree"}, "rates": {"about": "By transition-state theory, at kT/h over the highest in free energy of the top and the two sides, with no tunnelling, diffusion or count of equivalent paths. Where two fragments meet, a constant is per site, and is to be multiplied by both coverages. The adsorbate's atoms vibrate harmonically on a rigid slab, with imaginary modes and those under 50 cm⁻¹ raised to that, which understates the entropy of what is loosely bound. They leave out the layer's own vibrations and the entropy of its arrangements. The products apart have no energy here, so no rise to them is counted.", "°C": [200, 300, 400], "forward": {"rev-vdW-DF2_zero_point_change_to_the_top_eV": -0.07, "rev-vdW-DF2_prefactor_over_the_top_at_300_°C_per_s": "2.5e+13", "log10_rate_constant_per_s": {"rev-vdW-DF2": [2.2, 4.2, 5.6], "r²SCAN+rVV10": [1.5, 3.6, 5.1], "optB88-vdW": [2.0, 4.0, 5.5], "RPBE": [5.4, 6.8, 7.9], "range": [3.9, 3.2, 2.8], "range_without_RPBE": [0.7, 0.6, 0.5]}}}, "in_rev-vdW-DF2": {"apart": {"Co(iPr-amd)2*": "Co to 3 Co and 2 Si; N to 1 Si (×2); N to 1 Co (×2)", "H*": "H to 1 Co"}, "along_the_path": {"before": {"eV_against_the_top_on_the_structures_mesh": -0.7, "parting_Co1–N18_Å": 2.15, "forming_N18–H56_Å": 2.32, "bonded": "Co to 3 Co and 2 Si; N to 1 Si; N to 1 Co (×2); H to 1 Co and 1 Si"}, "top": {"eV_against_the_top_on_the_structures_mesh": 0.0, "parting_Co1–N18_Å": 2.79, "forming_N18–H56_Å": 1.39, "bonded": "Co to 2 Co and 2 Si; N to 1 Si; N to 1 Co (×2); H to 1 Co"}, "after": {"eV_against_the_top_on_the_structures_mesh": -0.38, "parting_Co1–N18_Å": 3.45, "forming_N18–H56_Å": 1.05, "bonded": "Co to 2 Co and 2 Si; N to 1 Si; N to 1 Co"}}, "at_the_top": {"bonds_to_the_slab_Å": {"Co1–Si(s)": [2.22, 2.3], "Co1–Co(s)": [2.58, 2.69], "N7–Si(s)": [1.91], "N18–Co(s)": [2.13], "N45–Co(s)": [2.1], "H56–Co(s)": [1.53]}, "own_bonds_Å": {"C2–C6": 1.51, "C6–N7": 1.33, "N7–C8": 1.49, "C8–C10": 1.55, "C8–C14": 1.53, "C6–N18": 1.36, "N18–C19": 1.5, "C19–C21": 1.51, "C19–C25": 1.53, "C29–C33": 1.5, "Co1–N34": 2.01, "C33–N34": 1.31, "N34–C35": 1.47, "C35–C37": 1.53, "C35–C41": 1.53, "Co1–N45": 2.18, "C33–N45": 1.39, "N45–C46": 1.49, "C46–C48": 1.53, "C46–C52": 1.53}, "bader_charge_e": -0.64, "bader_charges_e": {"Co1": 0.22, "C2": 0.02, "C6": 0.98, "N7": -1.34, "C8": 0.32, "C10": 0.01, "C14": 0.02, "N18": -1.01, "C19": 0.32, "C21": 0.01, "C25": 0.01, "C29": 0.01, "C33": 0.97, "N34": -1.15, "C35": 0.35, "C37": 0.03, "C41": 0.01, "N45": -1.05, "C46": 0.34, "C48": 0.02, "C52": 0.01}, "work_function_eV": {"the_layer_alone": 4.95, "with_it": 3.09}, "moment_of_the_cell_μB": 1.63, "wavenumbers_cm-1": "964i 66 70 71 75 86 91 106 108 116 119 129 132 140 144 157 162 168 179 179 186 191 197 197 212 219 223 228 236 244 247 254 261 265 301 307 320 329 345 349 358 399 404 406 418 446 450 464 482 497 506 556 576 588 651 679 688 769 779 788 802 847 870 875 895 901 902 907 921 923 935 938 942 969 992 994 1006 1014 1034 1080 1090 1094 1101 1115 1122 1124 1126 1137 1146 1153 1174 1251 1274 1290 1293 1300 1309 1315 1332 1336 1338 1345 1348 1349 1353 1354 1359 1360 1365 1373 1378 1393 1411 1415 1418 1421 1424 1429 1431 1432 1435 1438 1439 1440 1444 1446 1448 1450 1451 1461 1465 1509 1535 1811 2698 2913 2925 2932 2936 2936 2941 2943 2943 2944 2949 2960 2968 2969 2985 2998 3003 3004 3007 3007 3008 3008 3011 3013 3016 3017 3018 3024 3027 3027 3046 3081 3094 3154", "to_the_nearest_spectators_Å": ["H23–H(l) 2.07", "H36–H(l) 2.08", "H26–H(l) 2.14"], "structure_Å": "Co1 0.00 0.00 1.26; C2 -1.74 -2.28 4.34; H3 -1.12 -1.43 4.66; H4 -2.71 -2.20 4.86; H5 -1.25 -3.19 4.67; C6 -1.91 -2.25 2.84; N7 -1.58 -3.29 2.09; C8 -1.29 -4.62 2.70; H9 -1.14 -5.27 1.83; C10 0.03 -4.66 3.52; H11 -0.16 -4.79 4.60; H12 0.62 -3.76 3.37; H13 0.65 -5.51 3.20; C14 -2.50 -5.18 3.45; H15 -2.34 -6.26 3.62; H16 -3.41 -5.07 2.85; H17 -2.67 -4.71 4.43; N18 -2.36 -1.10 2.26; C19 -3.05 -0.14 3.19; H20 -2.48 -0.18 4.13; C21 -2.96 1.30 2.72; H22 -1.96 1.46 2.28; H23 -3.70 1.56 1.96; H24 -3.08 1.97 3.57; C25 -4.49 -0.58 3.48; H26 -5.10 -0.56 2.57; H27 -4.54 -1.61 3.89; H28 -4.94 0.10 4.21; C29 2.77 1.85 3.51; H30 3.62 1.92 2.80; H31 3.11 1.28 4.38; H32 2.52 2.86 3.81; C33 1.63 1.18 2.80; N34 1.52 -0.11 2.57; C35 2.45 -1.16 3.00; H36 2.17 -2.04 2.39; C37 2.20 -1.53 4.47; H38 1.14 -1.75 4.64; H39 2.79 -2.41 4.75; H40 2.48 -0.70 5.14; C41 3.94 -0.92 2.74; H42 4.12 -0.45 1.74; H43 4.48 -1.88 2.77; H44 4.41 -0.25 3.47; N45 0.60 1.89 2.18; C46 -0.07 2.92 3.01; H47 -1.05 3.06 2.53; C48 -0.33 2.43 4.44; H49 -0.74 1.41 4.44; H50 -1.04 3.09 4.95; H51 0.59 2.42 5.04; C52 0.56 4.31 3.01; H53 1.46 4.40 3.63; H54 0.80 4.62 1.98; H55 -0.19 5.02 3.41; H56 -3.27 -1.51 1.30; Co(s) 0.06 -1.60 -0.90; Si(s) -0.91 0.66 -0.75; Si(s) 1.72 -0.10 -0.14; Co(s) 0.69 2.21 0.10; Si(s) -1.36 -3.12 0.20; Co(s) -2.43 -0.97 0.13; H(l) -5.51 1.13 1.06; H(l) 1.02 -3.22 1.12; H(l) -5.74 -1.01 0.58"}}, "notes": ["Some of the clean face's values are from a cell of another width.", "The two faces' tops are bound in unlike ways, so their difference includes a change of path."], "doubts": ["Some of these results are doubtful; see the notes after them."], "notes_on_the_results": {"doubts": ["Co(iPr-amd)2* has a moment, but r²SCAN+rVV10 would make the whole slab a magnet. So that method ran without spin, and its energy includes rev-vdW-DF2's change with spin, of -0.07 eV.", "Co(iPr-amd)2* on the clean face has a moment, but r²SCAN+rVV10 would make the whole slab a magnet. So that method ran without spin, and its energy includes rev-vdW-DF2's change with spin, of -0.08 eV.", "The top has a moment, but r²SCAN+rVV10 would make the whole slab a magnet. So that method ran without spin, and its energy includes rev-vdW-DF2's change with spin, of -0.15 eV.", "The clean face's top has a moment, but r²SCAN+rVV10 would make the whole slab a magnet. So that method ran without spin, and its energy includes rev-vdW-DF2's change with spin, of -0.08 eV."]}, "run_times": ["a search for a fragment's layers with the learned potential PET-MAD (165 atoms): 6,448 s on 16 vCPUs (Intel Xeon).", "anneals by molecular dynamics, and relaxations with a learned potential, and not DFT (144 atoms): 47 s on one shared H100.", "relaxations with a learned potential, and not DFT (144 atoms): 1 s on one shared H100.", "rev-vdW-DF2 relaxation of a slab in our DFT code, 4 runs (144 atoms): 123 to 362 s each on 16 vCPUs (AMD EPYC, Intel Xeon).", "rev-vdW-DF2 single point on a slab in our DFT code, with a search for lower electronic states, 5 runs (144 to 200 atoms): 45 to 3,313 s each on 16 vCPUs (AMD EPYC, AMD EPYC 9755).", "a search for a fragment's poses with the learned potential PET-MAD (183 atoms): 3,096 s on 16 vCPUs (AMD EPYC).", "a search for a step's saddles with the learned potential PET-MAD, 4 runs (184 to 200 atoms): 1,088 to 8,390 s each on 16 vCPUs (AMD EPYC, Intel Xeon).", "a search for a fragment's poses among spectators with the learned potential PET-MAD (199 atoms): 2,786 s on 16 vCPUs (AMD EPYC).", "rev-vdW-DF2 search for a saddle and its ends in our DFT code, with the learned potential PET-MAD choosing the steps, 2 runs (200 atoms): 12,388 to 29,495 s each on 16 vCPUs (AMD EPYC).", "r²SCAN+rVV10 single point on a slab in our DFT code, with a search for lower electronic states, 2 runs (144 to 200 atoms): 218 to 699 s each on 16 vCPUs (AMD EPYC, AMD EPYC 9755).", "optB88-vdW single point on a slab in our DFT code, with a search for lower electronic states, 2 runs (144 to 200 atoms): 55 to 2,067 s each on 16 vCPUs (AMD EPYC, Intel Xeon Platinum 8488C).", "RPBE single point on a slab in our DFT code, with a search for lower electronic states, 2 runs (144 to 200 atoms): 41 to 1,763 s each on 16 vCPUs (AMD EPYC, AMD EPYC 9755).", "rev-vdW-DF2 force constants of an adsorbate by finite differences in our DFT code, 10 runs (200 atoms): 1,649 to 4,357 s each on 16 vCPUs (AMD EPYC, AMD EPYC 9755)."]}